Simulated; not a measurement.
{"formula": "Ca2SiO4", "space_group": "P2_1/c", "property": "refractive index and optical absorption", "method": {"name": "r²SCAN by independent particles, moved to HSE06's gap, without excitons, local fields, phonons or spin–orbit coupling", "program": "dft", "known_error": "In our tests on 54 crystals with direct gaps over 1.2 eV, it missed the refractive index measured below the gap by 3% on average, while Abbe numbers were about a quarter too high, and absorption near the edge was often only half the measured."}, "notes": ["The onsets share the error of HSE06's gap. In our tests on 19 crystals other than halides to which it gave over 6 eV, HSE06 missed the measured gap, mostly an edge of absorption, by 0.65 eV on average, and was usually too narrow.", "The remaining notes are on the crystal's structure and ground state.", "A real form can lie above another if it is made at high pressure or temperature. DFT can also misrank two forms, as r²SCAN puts rutile above anatase, and hcp Co above bcc.", "The gap in r²SCAN is typically 20 to 30% too narrow, by our tests."], "structure": {"cell": {"a": 5.505, "b": 6.738, "c": 10.385, "beta": 117.02}, "sites": [["Ca", "4e", 0.0171, 0.0024, 0.2986], ["Ca", "4e", 0.2951, 0.6562, 0.5687], ["Si", "4e", 0.3495, 0.2184, 0.5818], ["O", "4e", 0.1499, 0.1679, 0.1375], ["O", "4e", 0.2752, 0.1705, 0.9271], ["O", "4e", 0.2755, 0.5138, 0.0584], ["O", "4e", 0.3286, 0.7501, 0.3066]], "relaxed_in": "r²SCAN", "starting_structure": "a measured one from the Crystallography Open Database"}, "values": {"refractive_index_at_long_wavelengths": 1.73, "electronic_permittivity": 2.99, "refractive_index_at_589_nm": 1.75, "refractive_index_at_589_nm_by_polarisation": {"at 13° from c": 1.74, "at 14° from a": 1.74, "along b": 1.76}, "birefringence_at_long_wavelengths": 0.019, "birefringence_at_589_nm": 0.02, "abbe_number": 60, "onset_of_direct_absorption_at_1_per_μm_eV": 7.35, "onset_above_band_gap_eV": 0.7, "onset_of_direct_absorption_at_10_per_μm_eV": 7.69, "direct_absorption_at_589_nm_per_μm": 0, "efficiency_of_an_ideal_solar_cell_0.5_μm_thick_by_direct_absorption_percent": 0.0}, "measured": ["The measured refractive index is 1.73, for visible light polarised along b (assessed by Fleischer et al., U.S. Geological Survey Bulletin 1627, 1984). In this crystal's measurements the axes have been renamed where needed, so that a, b and c should be those of about 5.50, 6.75 and 10.44 Å. The papers and the calculated cell may name them otherwise.", "An index that is measured with visible or near-infrared light lies above its long-wavelength limit, and the more so the nearer the light is to the gap.", "Measured: refractive index 1.715 (β (larnite), at 589 nm).", "Measured: size of the birefringence 0.023 (larnite, at 589 nm).", "Measured: size of the birefringence 0.016 (β)."], "ground_state": {"method": "r²SCAN", "program": "dft", "energy_above_hull_meV_per_atom": 14, "magnetic_order": "none"}, "notes_on_the_results": {"notes": ["Every transition is moved up by 1.00 eV, which makes the least direct gap 6.65 eV, as in HSE06. That is also its band gap.", "The transition across r²SCAN's least direct gap, at Γ, is forbidden or nearly so: its Kane energy 2|p|²/m is under 0.01 eV. The first transition at that point whose mean Kane energy is 1 eV or more lies 0.78 eV higher.", "Direct absorption that is under 1 per μm, but can still matter in a thick piece, begins at the least direct gap of 6.65 eV.", "Some polarisation reaches 1 per μm at 6.78 eV, and at 7.40 eV all of them do, a spread of 0.62 eV.", "Up to 14 eV, the mean ε₂, smoothed, has a peak of 4.6 at 9.8 eV.", "The remaining notes are on the crystal's structure and ground state.", "The crystal lies 14 meV per atom above another structure of this formula, a measured one (COD 9014595) in space group Pnma."]}, "run_times": {"this_property": ["HSE06 single point (28 atoms, 18 k-points): 65 s on 16 vCPUs (AMD EPYC).", "r²SCAN single point with independent-particle optics, 2 runs (28 atoms, 48 k-points): 40 s (1 k-point for the optics, 94 empty bands) and 14 min (122 empty bands) on 4 vCPUs (Intel Xeon).", "Together these used 77 vCPU-minutes."]}}